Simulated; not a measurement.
{"material": "amorphous B₀.₆Y₀.₄O₁.₂₉N₀.₁₄ on Si₃Ge", "family": "amorphous insulators on silicon, germanium and other cubic channels", "design": {"channel": "Si3Ge", "host": "B", "guest": "Y", "share": 0.4, "nitrogen": 0.1}, "what": "one periodic stack of amorphous B₀.₆Y₀.₄O₁.₂₉N₀.₁₄ and Si₃Ge(001), with two interfaces", "formula": "Y22B33Ge24N9O85Si64", "method": "A stack is periodic, with two abrupt interfaces on Si₃Ge(001), and has no native oxide, interlayer, hydrogen or fixed charge. The insulator has just enough extra anions to take the electrons of the faces' cut bonds. The channel is an unstrained, ordered cell of eight atoms, and not a random alloy. The insulator was melted and quenched between the faces by the learned potential PET-MAD, with every mass set to 25 u, under restraints that keep the channel whole, its back bonds free of anions, the anions apart and the film unpolarised. Then r²SCAN relaxed it for up to about eight steps at one k-point, with the channel's inner planes held, and lined up the two sides by the potentials at their atoms. The insulator's edges are medians over 6 cells of the glass alone, which PET-MAD quenched and r²SCAN relaxed. They are from PBE0 with 1/ε∞ of exact exchange, in one snapshot of PET-MAD's zero-point and 300 K vibrations. The channel's edges are HSE06's at r²SCAN's lattice, with the valence edge raised as spin–orbit coupling raises r²SCAN's. The code is our DFT code, but for the channel's lattice and spin–orbit shift and the glass's ε∞, which are VASP's.", "check_against_measurements": {"summary": "This method failed its check, against internal photoemission from one group on 12 channels and photoemission from seven groups on silicon. Between channels, a change in the insulator's conduction edge over the channel's valence edge was 0.68 eV off (root mean square), where 0.5 was allowed and predicting no change gives 0.70. A change of insulator was 0.69 eV off for electrons, against 0.64, and 0.87 for holes, against 0.92. Without silica, both were about twice as far off as predicting no change. Against internal photoemission, the conduction edges of insulators other than silica lay 0.5 eV too low on silicon, on average, and 0.5 eV too high on germanium. Barriers for holes were 0.7 eV too high on average, and Al₂O₃'s and HfO₂'s on silicon 0.9 to 2.3 eV too high. Nine of the alloy channels weren't compared, SiGe among them. The channel's gap, which the barrier for electrons subtracts, is unchecked, as are the density, the permittivity and the bonds.", "properties": {}}, "caveats": ["The potential feels no long-range field, and it sets where the ions near the interface end up, and so the interface's dipole. Melting eight pairs again in r²SCAN moved their mean barriers by up to 0.7 eV, and the standard errors leave that out.", "A stack has a gap if r²SCAN gives it over 0.3 eV at its one k-point. The others are averaged in, and the mean is unsound if they are the majority.", "By our own rule, a cell is partly crystallised if its cations' strongest Bragg peak is over half a perfect crystal's. Glassy ones have 0.15 to 0.4 of it, and some lie between.", "The hybrid's gaps of these glasses can miss those of real films by about 2 eV either way. Silica's is 9.9 eV against a measured 8.9 (Afanas'ev and Stesmans, 2000)."], "this_stack": {"electron_barrier_ev": 2.743, "hole_barrier_ev": 3.202, "r2scan_gap_at_one_k_point_ev": 0.978}, "mean_of_all_stacks": {"electron_barrier_ev": 2.409, "hole_barrier_ev": 3.536, "percent_with_a_gap": 90.0}, "partly_crystallised": false, "strongest_bragg_peak_of_the_cations": 0.155, "mean_atom_of_the_channel_faces": {"bonds_to_insulator_anions": 2.0, "bonds_to_insulator_cations": 0.062, "bonds_along_the_face": 0.0, "share_with_under_four_bonds": 0.0}, "largest_force_left_ev_angstrom": 0.112, "quench_ps": 13.8, "structure_from_learned_potential": {"lattice_angstrom": [[10.99, 0.0, 0.0], [0.0, 10.99, 0.0], [0.0, 0.0, 31.621]], "sites_fractional": [["Si", 0.9658, 0.9688, 0.4363], ["Si", 0.2734, 0.268, 0.4312], ["Si", 0.9697, 0.4488, 0.4446], ["Si", 0.2405, 0.7655, 0.4368], ["Si", 0.5382, 0.0527, 0.4383], ["Si", 0.7477, 0.2549, 0.4315], ["Si", 0.4588, 0.4705, 0.4419], ["Si", 0.7679, 0.76, 0.4362], ["Ge", 0.1161, 0.3699, 0.3925], ["Si", 0.3901, 0.1347, 0.3902], ["Ge", 0.1156, 0.8768, 0.3911], ["Si", 0.3681, 0.6263, 0.3972], ["Ge", 0.6105, 0.3803, 0.3937], ["Si", 0.8699, 0.1193, 0.3923], ["Ge", 0.6225, 0.8793, 0.3968], ["Si", 0.8808, 0.6127, 0.3975], ["Si", 0.9972, 0.2433, 0.3481], ["Ge", 0.2527, 0.0043, 0.3492], ["Si", 0.9959, 0.7423, 0.3492], ["Ge", 0.246, 0.5029, 0.3496], ["Si", 0.5046, 0.254, 0.3455], ["Ge", 0.7469, 0.9972, 0.3475], ["Si", 0.4959, 0.7479, 0.3514], ["Ge", 0.7481, 0.5023, 0.3499], ["Si", 0.1236, 0.1264, 0.3041], ["Si", 0.3764, 0.3736, 0.3041], ["Si", 0.1236, 0.6264, 0.3041], ["Si", 0.3764, 0.8736, 0.3041], ["Si", 0.6236, 0.1264, 0.3041], ["Si", 0.8764, 0.3736, 0.3041], ["Si", 0.6236, 0.6264, 0.3041], ["Si", 0.8764, 0.8736, 0.3041], ["Si", 0.9986, 0.0014, 0.2616], ["Si", 0.2514, 0.2486, 0.2616], ["Si", 0.9986, 0.5014, 0.2616], ["Si", 0.2514, 0.7486, 0.2616], ["Si", 0.4986, 0.0014, 0.2616], ["Si", 0.7514, 0.2486, 0.2616], ["Si", 0.4986, 0.5014, 0.2616], ["Si", 0.7514, 0.7486, 0.2616], ["Ge", 0.1236, 0.3736, 0.2182], ["Si", 0.3764, 0.1264, 0.2182], ["Ge", 0.1236, 0.8736, 0.2182], ["Si", 0.3764, 0.6264, 0.2182], ["Ge", 0.6236, 0.3736, 0.2182], ["Si", 0.8764, 0.1264, 0.2182], ["Ge", 0.6236, 0.8736, 0.2182], ["Si", 0.8764, 0.6264, 0.2182], ["Si", 0.9986, 0.2486, 0.1738], ["Ge", 0.2514, 0.0014, 0.1738], ["Si", 0.9986, 0.7486, 0.1738], ["Ge", 0.2514, 0.5014, 0.1738], ["Si", 0.4986, 0.2486, 0.1738], ["Ge", 0.7514, 0.0014, 0.1738], ["Si", 0.4986, 0.7486, 0.1738], ["Ge", 0.7514, 0.5014, 0.1738], ["Si", 0.1236, 0.1264, 0.1303], ["Si", 0.3764, 0.3736, 0.1303], ["Si", 0.1236, 0.6264, 0.1303], ["Si", 0.3764, 0.8736, 0.1303], ["Si", 0.6236, 0.1264, 0.1303], ["Si", 0.8764, 0.3736, 0.1303], ["Si", 0.6236, 0.6264, 0.1303], ["Si", 0.8764, 0.8736, 0.1303], ["Si", 0.9972, 0.0021, 0.0901], ["Si", 0.252, 0.2507, 0.0869], ["Si", 0.9985, 0.4986, 0.0862], ["Si", 0.2521, 0.7515, 0.0897], ["Si", 0.4985, 0.0016, 0.0859], ["Si", 0.7533, 0.2499, 0.087], ["Si", 0.5045, 0.4967, 0.0889], ["Si", 0.752, 0.7495, 0.0871], ["Ge", 0.1222, 0.3672, 0.042], ["Si", 0.3794, 0.1344, 0.042], ["Ge", 0.1234, 0.8788, 0.0489], ["Si", 0.3868, 0.6316, 0.0502], ["Ge", 0.6263, 0.3745, 0.0423], ["Si", 0.8845, 0.1268, 0.0459], ["Ge", 0.626, 0.8727, 0.0425], ["Si", 0.8798, 0.6314, 0.0429], ["Si", 0.021, 0.2184, 0.9982], ["Ge", 0.2344, 0.0142, 0.0032], ["Si", 0.0307, 0.7379, 0.0046], ["Ge", 0.2474, 0.5243, 0.008], ["Si", 0.5223, 0.2355, 0.9974], ["Ge", 0.7434, 0.0189, 0.0016], ["Si", 0.5139, 0.7291, 0.0019], ["Ge", 0.7328, 0.526, 0.9989], ["O", 0.3208, 0.5547, 0.8535], ["O", 0.266, 0.6702, 0.7642], ["O", 0.1968, 0.7251, 0.5958], ["O", 0.6389, 0.9621, 0.8175], ["O", 0.1931, 0.4502, 0.6571], ["N", 0.6269, 0.1243, 0.9841], ["O", 0.0345, 0.4774, 0.8441], ["O", 0.1215, 0.117, 0.9833], ["O", 0.818, 0.7097, 0.9371], ["O", 0.5854, 0.3115, 0.7253], ["O", 0.8242, 0.9981, 0.8758], ["B", 0.4265, 0.1192, 0.6307], ["Y", 0.1855, 0.0919, 0.5701], ["O", 0.6063, 0.7056, 0.6483], ["N", 0.3647, 0.9605, 0.7074], ["Y", 0.5261, 0.4056, 0.6151], ["O", 0.2674, 0.283, 0.7925], ["B", 0.7635, 0.6082, 0.9216], ["O", 0.5163, 0.7902, 0.839], ["Y", 0.2146, 0.3733, 0.5277], ["N", 0.19, 0.3334, 0.9183], ["O", 0.3159, 0.0656, 0.6245], ["O", 0.0259, 0.7482, 0.7156], ["Y", 0.7425, 0.1512, 0.8315], ["Y", 0.1048, 0.2752, 0.6921], ["B", 0.8053, 0.3858, 0.8304], ["O", 0.4671, 0.0166, 0.4837], ["B", 0.4811, 0.9797, 0.6921], ["Y", 0.7149, 0.9215, 0.7529], ["Y", 0.4152, 0.4042, 0.8178], ["O", 0.8747, 0.0477, 0.7213], ["O", 0.1349, 0.6906, 0.4629], ["B", 0.9718, 0.2305, 0.5936], ["B", 0.3724, 0.9313, 0.4957], ["O", 0.0018, 0.7968, 0.9585], ["O", 0.0254, 0.0328, 0.4783], ["O", 0.6827, 0.1235, 0.9081], ["O", 0.5723, 0.271, 0.8018], ["O", 0.6714, 0.1372, 0.7531], ["O", 0.474, 0.9819, 0.8679], ["Y", 0.0533, 0.3378, 0.7961], ["B", 0.2631, 0.039, 0.7111], ["O", 0.0872, 0.8954, 0.616], ["O", 0.8542, 0.3475, 0.4535], ["O", 0.7994, 0.9765, 0.9505], ["O", 0.1451, 0.648, 0.0013], ["O", 0.0897, 0.2642, 0.5992], ["Y", 0.161, 0.5964, 0.7094], ["O", 0.2891, 0.9338, 0.9575], ["Y", 0.2739, 0.8621, 0.6477], ["O", 0.5119, 0.0667, 0.6597], ["B", 0.1408, 0.5854, 0.4878], ["O", 0.5071, 0.7241, 0.5131], ["O", 0.7051, 0.7039, 0.4814], ["Y", 0.2812, 0.9558, 0.8527], ["B", 0.6047, 0.2392, 0.762], ["B", 0.6228, 0.6701, 0.6069], ["Y", 0.4525, 0.6306, 0.8934], ["N", 0.3361, 0.9217, 0.5389], ["Y", 0.8312, 0.8015, 0.5353], ["B", 0.9114, 0.7754, 0.7318], ["O", 0.9707, 0.7507, 0.8856], ["O", 0.2409, 0.5753, 0.5138], ["B", 0.1038, 0.125, 0.8691], ["O", 0.025, 0.1734, 0.7547], ["B", 0.0981, 0.1367, 0.4831], ["B", 0.6814, 0.5671, 0.8465], ["O", 0.8679, 0.8631, 0.459], ["O", 0.8703, 0.2948, 0.5817], ["Y", 0.1359, 0.628, 0.8666], ["B", 0.266, 0.2554, 0.8967], ["B", 0.5804, 0.657, 0.4903], ["O", 0.5193, 0.4395, 0.8923], ["O", 0.5357, 0.9977, 0.57], ["O", 0.8004, 0.03, 0.6391], ["O", 0.0304, 0.2169, 0.8583], ["O", 0.9391, 0.2778, 0.9629], ["B", 0.2008, 0.4537, 0.9321], ["B", 0.521, 0.4217, 0.7207], ["Y", 0.7584, 0.201, 0.6854], ["B", 0.559, 0.7128, 0.8076], ["O", 0.7068, 0.7406, 0.5849], ["O", 0.5803, 0.9039, 0.6985], ["B", 0.4343, 0.9229, 0.5689], ["Y", 0.4937, 0.6719, 0.7064], ["O", 0.8439, 0.3204, 0.7968], ["B", 0.8501, 0.0362, 0.5982], ["B", 0.7723, 0.0282, 0.9123], ["O", 0.8837, 0.0468, 0.7944], ["B", 0.7464, 0.304, 0.5901], ["O", 0.2248, 0.1425, 0.8832], ["O", 0.4668, 0.2175, 0.6101], ["O", 0.3218, 0.866, 0.4631], ["O", 0.7676, 0.5071, 0.826], ["O", 0.5505, 0.5864, 0.588], ["B", 0.2767, 0.1668, 0.7752], ["Y", 0.9731, 0.9372, 0.6737], ["B", 0.2117, 0.7409, 0.7898], ["O", 0.3176, 0.6908, 0.6795], ["Y", 0.3635, 0.6663, 0.5596], ["O", 0.4346, 0.8387, 0.6026], ["Y", 0.5097, 0.1731, 0.5378], ["O", 0.6553, 0.3031, 0.5602], ["Y", 0.9558, 0.8877, 0.8333], ["O", 0.0019, 0.7685, 0.5615], ["N", 0.0542, 0.4876, 0.4871], ["B", 0.9328, 0.0939, 0.7572], ["O", 0.102, 0.5298, 0.9271], ["O", 0.5705, 0.5934, 0.826], ["N", 0.5234, 0.2632, 0.9429], ["O", 0.6063, 0.6259, 0.983], ["O", 0.0879, 0.2006, 0.5187], ["N", 0.3224, 0.4634, 0.5887], ["O", 0.6424, 0.156, 0.458], ["O", 0.5201, 0.474, 0.6814], ["O", 0.8811, 0.7939, 0.7735], ["Y", 0.98, 0.3681, 0.9025], ["B", 0.4765, 0.3343, 0.9071], ["Y", 0.6371, 0.9016, 0.6247], ["O", 0.1531, 0.0049, 0.6931], ["O", 0.9287, 0.2608, 0.6747], ["O", 0.0977, 0.4278, 0.736], ["O", 0.5517, 0.5416, 0.4755], ["O", 0.3849, 0.2809, 0.8825], ["N", 0.3581, 0.3653, 0.4628], ["B", 0.9311, 0.7553, 0.9257], ["O", 0.8278, 0.8151, 0.7019], ["O", 0.0839, 0.0051, 0.8644], ["O", 0.6891, 0.6203, 0.8861], ["O", 0.9582, 0.1001, 0.5941], ["B", 0.3365, 0.8309, 0.9405], ["O", 0.7749, 0.5012, 0.9434], ["O", 0.4664, 0.4822, 0.7527], ["B", 0.0936, 0.7911, 0.5889], ["O", 0.1885, 0.1599, 0.4543], ["O", 0.4388, 0.7698, 0.9586], ["B", 0.6149, 0.1675, 0.9411], ["O", 0.5865, 0.7411, 0.7682], ["O", 0.2673, 0.1579, 0.7296], ["O", 0.3214, 0.2083, 0.542], ["O", 0.7956, 0.3293, 0.8686], ["B", 0.2529, 0.4588, 0.6222], ["O", 0.7964, 0.9696, 0.5681], ["O", 0.2998, 0.781, 0.9035], ["O", 0.304, 0.5012, 0.9546], ["N", 0.1556, 0.7997, 0.8202], ["O", 0.7076, 0.3201, 0.6314], ["B", 0.5453, 0.9216, 0.8416], ["O", 0.2884, 0.0645, 0.7972]]}, "structure_after_r2scan": {"lattice_angstrom": [[10.99, 0.0, 0.0], [0.0, 10.99, 0.0], [0.0, 0.0, 31.621]], "sites_fractional": [["Si", 0.9652, 0.9684, 0.4335], ["Si", 0.2755, 0.2681, 0.43], ["Si", 0.968, 0.4485, 0.4423], ["Si", 0.242, 0.7637, 0.4358], ["Si", 0.5372, 0.0525, 0.4366], ["Si", 0.748, 0.2528, 0.4291], ["Si", 0.4598, 0.4713, 0.4396], ["Si", 0.7643, 0.7623, 0.4343], ["Ge", 0.1155, 0.3682, 0.3923], ["Si", 0.3901, 0.1349, 0.3893], ["Ge", 0.116, 0.8741, 0.3901], ["Si", 0.3682, 0.6264, 0.3965], ["Ge", 0.6105, 0.3797, 0.3924], ["Si", 0.8706, 0.1191, 0.3906], ["Ge", 0.6196, 0.8798, 0.3958], ["Si", 0.8785, 0.6134, 0.3974], ["Si", 0.998, 0.2433, 0.347], ["Ge", 0.253, 0.004, 0.3486], ["Si", 0.9948, 0.7411, 0.3484], ["Ge", 0.2456, 0.5025, 0.3491], ["Si", 0.5043, 0.2531, 0.3446], ["Ge", 0.7461, 0.9969, 0.3466], ["Si", 0.4947, 0.7472, 0.3505], ["Ge", 0.7486, 0.5026, 0.349], ["Si", 0.1236, 0.1264, 0.3041], ["Si", 0.3764, 0.3736, 0.3041], ["Si", 0.1236, 0.6264, 0.3041], ["Si", 0.3764, 0.8736, 0.3041], ["Si", 0.6236, 0.1264, 0.3041], ["Si", 0.8764, 0.3736, 0.3041], ["Si", 0.6236, 0.6264, 0.3041], ["Si", 0.8764, 0.8736, 0.3041], ["Si", 0.9986, 0.0014, 0.2616], ["Si", 0.2514, 0.2486, 0.2616], ["Si", 0.9986, 0.5014, 0.2616], ["Si", 0.2514, 0.7486, 0.2616], ["Si", 0.4986, 0.0014, 0.2616], ["Si", 0.7514, 0.2486, 0.2616], ["Si", 0.4986, 0.5014, 0.2616], ["Si", 0.7514, 0.7486, 0.2616], ["Ge", 0.1236, 0.3736, 0.2182], ["Si", 0.3764, 0.1264, 0.2182], ["Ge", 0.1236, 0.8736, 0.2182], ["Si", 0.3764, 0.6264, 0.2182], ["Ge", 0.6236, 0.3736, 0.2182], ["Si", 0.8764, 0.1264, 0.2182], ["Ge", 0.6236, 0.8736, 0.2182], ["Si", 0.8764, 0.6264, 0.2182], ["Si", 0.9986, 0.2486, 0.1738], ["Ge", 0.2514, 0.0014, 0.1738], ["Si", 0.9986, 0.7486, 0.1738], ["Ge", 0.2514, 0.5014, 0.1738], ["Si", 0.4986, 0.2486, 0.1738], ["Ge", 0.7514, 0.0014, 0.1738], ["Si", 0.4986, 0.7486, 0.1738], ["Ge", 0.7514, 0.5014, 0.1738], ["Si", 0.1236, 0.1264, 0.1303], ["Si", 0.3764, 0.3736, 0.1303], ["Si", 0.1236, 0.6264, 0.1303], ["Si", 0.3764, 0.8736, 0.1303], ["Si", 0.6236, 0.1264, 0.1303], ["Si", 0.8764, 0.3736, 0.1303], ["Si", 0.6236, 0.6264, 0.1303], ["Si", 0.8764, 0.8736, 0.1303], ["Si", 0.997, 0.0021, 0.0899], ["Si", 0.251, 0.2518, 0.0862], ["Si", 0.999, 0.4979, 0.0855], ["Si", 0.2508, 0.752, 0.0893], ["Si", 0.499, 0.0012, 0.0855], ["Si", 0.7526, 0.25, 0.0866], ["Si", 0.5042, 0.4972, 0.0886], ["Si", 0.7515, 0.7497, 0.0864], ["Ge", 0.1223, 0.3686, 0.0397], ["Si", 0.3781, 0.1329, 0.0414], ["Ge", 0.1214, 0.878, 0.0476], ["Si", 0.3853, 0.6311, 0.0496], ["Ge", 0.6239, 0.3737, 0.0411], ["Si", 0.8838, 0.1265, 0.0454], ["Ge", 0.6256, 0.8728, 0.0409], ["Si", 0.8801, 0.6308, 0.0418], ["Si", 0.0196, 0.2165, 0.9973], ["Ge", 0.2329, 0.014, 0.0023], ["Si", 0.0307, 0.7364, 0.0027], ["Ge", 0.2476, 0.5275, 0.0057], ["Si", 0.5202, 0.2341, 0.9967], ["Ge", 0.7434, 0.0202, 0.0006], ["Si", 0.5123, 0.7272, 0.0015], ["Ge", 0.7313, 0.5256, 0.9982], ["O", 0.3107, 0.5524, 0.8537], ["O", 0.2683, 0.6741, 0.7628], ["O", 0.188, 0.7344, 0.595], ["O", 0.639, 0.9578, 0.8135], ["O", 0.1966, 0.4396, 0.6586], ["N", 0.6271, 0.1264, 0.9829], ["O", 0.0217, 0.4823, 0.8437], ["O", 0.1204, 0.1161, 0.9816], ["O", 0.8089, 0.7116, 0.9346], ["O", 0.5803, 0.3146, 0.7238], ["O", 0.8186, 0.9972, 0.8739], ["B", 0.4258, 0.1218, 0.63], ["Y", 0.1875, 0.089, 0.567], ["O", 0.6064, 0.7066, 0.6469], ["N", 0.3613, 0.9665, 0.7069], ["Y", 0.5257, 0.4105, 0.6149], ["O", 0.2573, 0.2863, 0.7934], ["B", 0.7561, 0.6077, 0.9204], ["O", 0.5056, 0.7948, 0.8353], ["Y", 0.2034, 0.3724, 0.5302], ["N", 0.1842, 0.3334, 0.9171], ["O", 0.3159, 0.0689, 0.6224], ["O", 0.0326, 0.7409, 0.7108], ["Y", 0.7326, 0.1491, 0.8311], ["Y", 0.1106, 0.2727, 0.6955], ["B", 0.7948, 0.3851, 0.828], ["O", 0.4681, 0.0168, 0.4826], ["B", 0.4778, 0.9813, 0.6915], ["Y", 0.7173, 0.9242, 0.749], ["Y", 0.4093, 0.4044, 0.8179], ["O", 0.8625, 0.0609, 0.7215], ["O", 0.1386, 0.6877, 0.4623], ["B", 0.9703, 0.2381, 0.5896], ["B", 0.3726, 0.9315, 0.4942], ["O", 0.9949, 0.7949, 0.9571], ["O", 0.0271, 0.0304, 0.4753], ["O", 0.6797, 0.1233, 0.9066], ["O", 0.5627, 0.2671, 0.7998], ["O", 0.6613, 0.137, 0.7495], ["O", 0.4714, 0.9909, 0.8617], ["Y", 0.045, 0.3423, 0.7969], ["B", 0.2639, 0.0483, 0.7107], ["O", 0.0929, 0.9185, 0.6108], ["O", 0.8526, 0.3464, 0.4511], ["O", 0.7981, 0.9771, 0.9489], ["O", 0.1503, 0.6541, 0.996], ["O", 0.0899, 0.2688, 0.5918], ["Y", 0.1616, 0.5968, 0.7089], ["O", 0.2868, 0.9356, 0.9554], ["Y", 0.265, 0.8661, 0.648], ["O", 0.5094, 0.0678, 0.6591], ["B", 0.1402, 0.5823, 0.4874], ["O", 0.4985, 0.7195, 0.5111], ["O", 0.6991, 0.7112, 0.4796], ["Y", 0.2763, 0.9546, 0.8524], ["B", 0.5958, 0.2383, 0.7599], ["B", 0.6203, 0.673, 0.6052], ["Y", 0.4407, 0.6219, 0.8957], ["N", 0.3341, 0.9232, 0.5373], ["Y", 0.8248, 0.8091, 0.5339], ["B", 0.9244, 0.7938, 0.7221], ["O", 0.9626, 0.754, 0.8839], ["O", 0.2355, 0.5728, 0.5156], ["B", 0.0961, 0.1245, 0.8677], ["O", 0.0202, 0.1779, 0.7542], ["B", 0.1008, 0.1333, 0.4801], ["B", 0.6675, 0.5639, 0.8457], ["O", 0.8651, 0.8654, 0.4559], ["O", 0.8717, 0.31, 0.5803], ["Y", 0.1274, 0.6304, 0.8668], ["B", 0.2587, 0.2521, 0.8966], ["B", 0.5766, 0.6576, 0.4884], ["O", 0.5137, 0.4321, 0.8881], ["O", 0.5302, 0.0012, 0.5694], ["O", 0.7772, 0.0571, 0.6331], ["O", 0.024, 0.2184, 0.8573], ["O", 0.937, 0.2716, 0.9609], ["B", 0.1959, 0.4533, 0.9304], ["B", 0.5132, 0.4232, 0.72], ["Y", 0.757, 0.2113, 0.6848], ["B", 0.5498, 0.7128, 0.806], ["O", 0.7011, 0.7457, 0.5827], ["O", 0.575, 0.9013, 0.6968], ["B", 0.429, 0.9263, 0.5685], ["Y", 0.4907, 0.6752, 0.7049], ["O", 0.8353, 0.3205, 0.7941], ["B", 0.8321, 0.0535, 0.593], ["B", 0.7693, 0.0279, 0.911], ["O", 0.8781, 0.0525, 0.794], ["B", 0.7489, 0.3159, 0.5903], ["O", 0.2152, 0.139, 0.884], ["O", 0.4681, 0.2216, 0.6103], ["O", 0.323, 0.8667, 0.4612], ["O", 0.7489, 0.5028, 0.823], ["O", 0.548, 0.589, 0.5864], ["B", 0.2707, 0.1707, 0.7763], ["Y", 0.9701, 0.0014, 0.6646], ["B", 0.21, 0.7411, 0.7889], ["O", 0.3161, 0.693, 0.6772], ["Y", 0.357, 0.6684, 0.56], ["O", 0.4285, 0.8429, 0.6024], ["Y", 0.5091, 0.1772, 0.5374], ["O", 0.6552, 0.3092, 0.5616], ["Y", 0.9497, 0.8875, 0.8302], ["O", 0.9956, 0.7854, 0.5606], ["N", 0.0555, 0.484, 0.4846], ["B", 0.9246, 0.1014, 0.7571], ["O", 0.0951, 0.5275, 0.9263], ["O", 0.5561, 0.5948, 0.8261], ["N", 0.5204, 0.2631, 0.9419], ["O", 0.6037, 0.6244, 0.9812], ["O", 0.0885, 0.1977, 0.5154], ["N", 0.3221, 0.4641, 0.5896], ["O", 0.6436, 0.1544, 0.4551], ["O", 0.5165, 0.4781, 0.6809], ["O", 0.8863, 0.8107, 0.7641], ["Y", 0.9709, 0.3683, 0.9026], ["B", 0.4712, 0.329, 0.9056], ["Y", 0.6322, 0.9041, 0.624], ["O", 0.1538, 0.0262, 0.6905], ["O", 0.947, 0.2129, 0.6676], ["O", 0.0865, 0.4287, 0.7355], ["O", 0.5563, 0.5424, 0.472], ["O", 0.3775, 0.2753, 0.8821], ["N", 0.3609, 0.366, 0.4604], ["B", 0.9223, 0.7569, 0.9242], ["O", 0.8512, 0.8469, 0.6911], ["O", 0.0766, 0.0053, 0.8604], ["O", 0.6805, 0.616, 0.885], ["O", 0.9456, 0.1089, 0.5893], ["B", 0.3336, 0.8304, 0.9402], ["O", 0.7733, 0.5009, 0.9421], ["O", 0.4531, 0.4784, 0.7516], ["B", 0.0898, 0.8069, 0.587], ["O", 0.1923, 0.1566, 0.452], ["O", 0.4344, 0.7677, 0.9584], ["B", 0.6136, 0.1682, 0.9401], ["O", 0.5843, 0.7355, 0.7667], ["O", 0.2708, 0.1656, 0.7304], ["O", 0.3223, 0.2115, 0.5404], ["O", 0.7884, 0.3284, 0.8662], ["B", 0.2553, 0.4532, 0.6236], ["O", 0.784, 0.9794, 0.564], ["O", 0.2974, 0.7808, 0.9027], ["O", 0.3017, 0.5044, 0.9509], ["N", 0.1509, 0.7983, 0.819], ["O", 0.7157, 0.3363, 0.6321], ["B", 0.5409, 0.923, 0.837], ["O", 0.2784, 0.0667, 0.7971]]}, "definitions": "The barrier for holes is the channel's valence edge less the insulator's, and that for electrons is the insulator's conduction edge less the channel's. By our own rule, the glass's valence edge passes over one filled level for every 20 anions, which in oxides usually puts it 0.2 to 0.7 eV under the highest, and with nitrogen can put it further. Its conduction edge passes over up to as many empty levels that are spread over fewer than ten atoms.", "run_times": ["r²SCAN and HSE06 on the channel's crystal in our DFT code (8 atoms): 120 s on 16 vCPUs (Intel Xeon).", "melt, quench and vibrations of the glass with PET-MAD, 6 runs (114 atoms): 2,441 to 2,933 s each on 4 vCPUs (AMD EPYC).", "r²SCAN relaxation of the glass in our DFT code, 6 runs (114 atoms): 241 to 974 s each on 16 vCPUs (AMD EPYC, Intel Xeon).", "levels of the glass in our DFT code, once with HSE06 and twice with dielectric-dependent PBE0, 6 runs (114 atoms): 187 to 387 s each on 16 vCPUs (AMD EPYC, Intel Xeon).", "melt and quench of the insulator on the channel with PET-MAD, 10 runs (237 atoms): 617 to 4,186 s each on 16 vCPUs (AMD EPYC, Intel Xeon).", "r²SCAN relaxation of the stack in our DFT code, 10 runs (237 atoms): 182 to 443 s each on 16 vCPUs (AMD EPYC, Intel Xeon)."]}